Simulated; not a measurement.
{"material": "amorphous AlBO₃ on GaN", "family": "amorphous insulators on GaN and silicon carbide", "design": {"channel": "GaN", "host": "Al", "guest": "B", "share": 0.5, "nitrogen": 0}, "what": "one periodic stack of amorphous AlBO₃ and GaN(0001), with two interfaces", "formula": "Al27Ga120B27H18N120O90", "method": "Quenched from the melt with the learned potential PET-MAD, and partly relaxed in r²SCAN with the channel's inner planes held. The barriers use this stack's line-up, HSE06 edges for the channel, and dielectric-dependent PBE0 edges for the vibrating glass. The channel is two mirrored halves, whose backs are capped with hydrogen and face each other across a gap.", "check_against_measurements": {"summary": "Barriers for holes were compared with 18 photoemission values from three groups, mostly of simple oxides on GaN. A change of insulator within one group's values was 0.63 eV off, against 1.03 eV for predicting no change, but among the metal oxides alone it was hardly better than predicting no change. Barriers for electrons failed the same check (1.6 eV off, no better than no change), and oxynitrides, the interface's own dipole and the other properties are unchecked.", "properties": {"barrier for holes": {"bar": "missed, with an error in a change of 0.63 eV, where 0.5 was allowed and predicting no change gives 1.03", "least_change_taken_as_resolved": "0.65 eV"}}, "failed": {"barrier for electrons": "an error in a change of 1.63 eV, against a bar of 0.50 and 1.60 for predicting no change"}}, "known_limit": "Against 12 measured cases on GaN and SiC, ten of this method's conduction edges were within about 0.8 eV, as often high as low. MgO's was about 3 eV too low, and that of an oxide of Al and Ti 1.5 eV too high. So a change in the barrier for electrons between insulators was no better than predicting none.", "caveats": ["By our own rule, a cell is partly crystallised if its cations' strongest Bragg peak is over half a perfect crystal's. Glassy ones have 0.15 to 0.4 of it, and some lie between.", "The hybrid's gaps of these glasses can miss those of real films by about 2 eV either way. Silica's is 9.9 eV against a measured 8.9 (Afanas'ev and Stesmans, 2000), and MgO's barriers on GaN are 2.3 eV for holes and 0.1 for electrons, against a measured 1.2 and 2.8 (Supardan and colleagues, 2019)."], "against_photoemission": "This very pair wasn't compared. In the check's Al₂O₃ on GaN, the insulator's conduction edge over the channel's valence edge is 0.13 eV above the median of 3 series of measurements (whose values span 0.8 eV), and the barrier for holes is within 0.1 eV of the median of 2 series of measurements (whose values span 0.8 eV). In the check's Al₀.₆₄Ti₀.₃₆O₁.₆₈ on GaN, the insulator's conduction edge over the channel's valence edge is 1.55 eV above one group's measured value, and the barrier for holes is 0.66 eV above one group's measured value. This design may miss by another amount.", "quench_ps": 13.8, "partly_crystallised": false, "strongest_bragg_peak_of_the_cations": 0.147, "barriers_ev": {"electrons": 3.778, "holes": 1.549}, "r2scan_gap_at_one_k_point_ev": 1.182, "largest_force_left_ev_angstrom": 0.316, "structure_from_learned_potential": {"lattice_angstrom": [[9.567, 5.524, 0.0], [-9.567, 5.524, 0.0], [0.0, 0.0, 48.627]], "sites_fractional": [["Ga", 0.9997, 0.5008, 0.574], ["Ga", 0.1634, 0.8319, 0.5744], ["Ga", 0.0104, 0.0137, 0.5814], ["Ga", 0.1673, 0.3319, 0.5755], ["Ga", 0.3331, 0.6661, 0.5772], ["Ga", 0.3242, 0.1564, 0.5771], ["Ga", 0.4957, 0.4979, 0.5778], ["Ga", 0.673, 0.8367, 0.5761], ["Ga", 0.5044, 0.0004, 0.5701], ["Ga", 0.6694, 0.3414, 0.5794], ["Ga", 0.8316, 0.6648, 0.5763], ["Ga", 0.8432, 0.1817, 0.58], ["N", 0.1668, 0.6682, 0.5624], ["N", 0.336, 0.9971, 0.5629], ["N", 0.1683, 0.1659, 0.5622], ["N", 0.3322, 0.5002, 0.5635], ["N", 0.5032, 0.833, 0.5636], ["N", 0.4947, 0.3271, 0.5656], ["N", 0.6635, 0.6644, 0.5636], ["N", 0.842, 0.0115, 0.5663], ["N", 0.6696, 0.172, 0.5656], ["N", 0.8329, 0.4997, 0.5626], ["N", 0.9973, 0.8393, 0.5654], ["N", 0.004, 0.3371, 0.5625], ["Ga", 0.1668, 0.6664, 0.5229], ["Ga", 0.3327, 0.0003, 0.5225], ["Ga", 0.1661, 0.1658, 0.5231], ["Ga", 0.3331, 0.4994, 0.5236], ["Ga", 0.5002, 0.8313, 0.5228], ["Ga", 0.4992, 0.3325, 0.5247], ["Ga", 0.6657, 0.6656, 0.5237], ["Ga", 0.8365, 0.0032, 0.525], ["Ga", 0.6699, 0.1702, 0.5238], ["Ga", 0.833, 0.4999, 0.5231], ["Ga", 0.9986, 0.8349, 0.5243], ["Ga", 0.0006, 0.3334, 0.5231], ["N", 0.0, 0.5, 0.5104], ["N", 0.1667, 0.8333, 0.5104], ["N", 0.0, 0.0, 0.5104], ["N", 0.1667, 0.3333, 0.5104], ["N", 0.3333, 0.6667, 0.5104], ["N", 0.3333, 0.1667, 0.5104], ["N", 0.5, 0.5, 0.5104], ["N", 0.6667, 0.8333, 0.5104], ["N", 0.5, 0.0, 0.5104], ["N", 0.6667, 0.3333, 0.5104], ["N", 0.8333, 0.6667, 0.5104], ["N", 0.8333, 0.1667, 0.5104], ["Ga", 0.0, 0.5, 0.4702], ["Ga", 0.1667, 0.8333, 0.4702], ["Ga", 0.0, 0.0, 0.4702], ["Ga", 0.1667, 0.3333, 0.4702], ["Ga", 0.3333, 0.6667, 0.4702], ["Ga", 0.3333, 0.1667, 0.4702], ["Ga", 0.5, 0.5, 0.4702], ["Ga", 0.6667, 0.8333, 0.4702], ["Ga", 0.5, 0.0, 0.4702], ["Ga", 0.6667, 0.3333, 0.4702], ["Ga", 0.8333, 0.6667, 0.4702], ["Ga", 0.8333, 0.1667, 0.4702], ["N", 0.1667, 0.6667, 0.457], ["N", 0.3333, 1.0, 0.457], ["N", 0.1667, 0.1667, 0.457], ["N", 0.3333, 0.5, 0.457], ["N", 0.5, 0.8333, 0.457], ["N", 0.5, 0.3333, 0.457], ["N", 0.6667, 0.6667, 0.457], ["N", 0.8333, 1.0, 0.457], ["N", 0.6667, 0.1667, 0.457], ["N", 0.8333, 0.5, 0.457], ["N", 0.0, 0.8333, 0.457], ["N", 1.0, 0.3333, 0.457], ["Ga", 0.1667, 0.6667, 0.4168], ["Ga", 0.3333, 1.0, 0.4168], ["Ga", 0.1667, 0.1667, 0.4168], ["Ga", 0.3333, 0.5, 0.4168], ["Ga", 0.5, 0.8333, 0.4168], ["Ga", 0.5, 0.3333, 0.4168], ["Ga", 0.6667, 0.6667, 0.4168], ["Ga", 0.8333, 1.0, 0.4168], ["Ga", 0.6667, 0.1667, 0.4168], ["Ga", 0.8333, 0.5, 0.4168], ["Ga", 0.0, 0.8333, 0.4168], ["Ga", 1.0, 0.3333, 0.4168], ["N", 0.0, 0.5, 0.4036], ["N", 0.1667, 0.8333, 0.4036], ["N", 0.0, 0.0, 0.4036], ["N", 0.1667, 0.3333, 0.4036], ["N", 0.3333, 0.6667, 0.4036], ["N", 0.3333, 0.1667, 0.4036], ["N", 0.5, 0.5, 0.4036], ["N", 0.6667, 0.8333, 0.4036], ["N", 0.5, 0.0, 0.4036], ["N", 0.6667, 0.3333, 0.4036], ["N", 0.8333, 0.6667, 0.4036], ["N", 0.8333, 0.1667, 0.4036], ["Ga", 0.0, 0.5, 0.3634], ["Ga", 0.1667, 0.8333, 0.3634], ["Ga", 0.0, 0.0, 0.3634], ["Ga", 0.1667, 0.3333, 0.3634], ["Ga", 0.3333, 0.6667, 0.3634], ["Ga", 0.3333, 0.1667, 0.3634], ["Ga", 0.5, 0.5, 0.3634], ["Ga", 0.6667, 0.8333, 0.3634], ["Ga", 0.5, 0.0, 0.3634], ["Ga", 0.6667, 0.3333, 0.3634], ["Ga", 0.8333, 0.6667, 0.3634], ["Ga", 0.8333, 0.1667, 0.3634], ["N", 0.1667, 0.6667, 0.3502], ["N", 0.3333, 1.0, 0.3502], ["N", 0.1667, 0.1667, 0.3502], ["N", 0.3333, 0.5, 0.3502], ["N", 0.5, 0.8333, 0.3502], ["N", 0.5, 0.3333, 0.3502], ["N", 0.6667, 0.6667, 0.3502], ["N", 0.8333, 1.0, 0.3502], ["N", 0.6667, 0.1667, 0.3502], ["N", 0.8333, 0.5, 0.3502], ["N", 0.0, 0.8333, 0.3502], ["N", 1.0, 0.3333, 0.3502], ["H", 0.3333, 1.0, 0.3292], ["H", 0.1667, 0.1667, 0.3292], ["H", 0.3333, 0.5, 0.3292], ["H", 0.5, 0.8333, 0.3292], ["H", 0.6667, 0.6667, 0.3292], ["H", 0.6667, 0.1667, 0.3292], ["H", 0.8333, 0.5, 0.3292], ["H", 0.0, 0.8333, 0.3292], ["H", 1.0, 0.3333, 0.3292], ["Ga", 0.0076, 0.5037, 0.0011], ["Ga", 0.1695, 0.8346, 0.0017], ["Ga", 0.9971, 0.0023, 0.9984], ["Ga", 0.1766, 0.3355, 0.996], ["Ga", 0.335, 0.6657, 0.0018], ["Ga", 0.3337, 0.1625, 0.0022], ["Ga", 0.5055, 0.4967, 0.9989], ["Ga", 0.6664, 0.84, 0.9997], ["Ga", 0.5026, 0.0008, 0.0009], ["Ga", 0.6733, 0.3341, 0.9994], ["Ga", 0.8375, 0.6703, 0.0057], ["Ga", 0.838, 0.1703, 0.0011], ["N", 0.1691, 0.6682, 0.0145], ["N", 0.3356, 0.9986, 0.0146], ["N", 0.1662, 0.1661, 0.0125], ["N", 0.3405, 0.5, 0.0125], ["N", 0.4999, 0.8334, 0.0143], ["N", 0.5051, 0.3312, 0.0135], ["N", 0.6686, 0.6701, 0.0115], ["N", 0.8319, 0.0018, 0.0142], ["N", 0.6695, 0.168, 0.0133], ["N", 0.8384, 0.5034, 0.0137], ["N", 0.0028, 0.8375, 0.0133], ["N", 0.0093, 0.3362, 0.0124], ["Ga", 0.1671, 0.6668, 0.0541], ["Ga", 0.3342, 0.0001, 0.0541], ["Ga", 0.166, 0.1672, 0.0527], ["Ga", 0.3335, 0.4988, 0.0528], ["Ga", 0.5, 0.8336, 0.0538], ["Ga", 0.5009, 0.333, 0.0534], ["Ga", 0.665, 0.6671, 0.0535], ["Ga", 0.8332, 0.0003, 0.0535], ["Ga", 0.6669, 0.1666, 0.0534], ["Ga", 0.8339, 0.499, 0.0542], ["Ga", 0.0019, 0.8359, 0.054], ["Ga", 0.0023, 0.3334, 0.0528], ["N", 0.0, 0.5, 0.0666], ["N", 0.1667, 0.8333, 0.0666], ["N", 0.0, 0.0, 0.0666], ["N", 0.1667, 0.3333, 0.0666], ["N", 0.3333, 0.6667, 0.0666], ["N", 0.3333, 0.1667, 0.0666], ["N", 0.5, 0.5, 0.0666], ["N", 0.6667, 0.8333, 0.0666], ["N", 0.5, 0.0, 0.0666], ["N", 0.6667, 0.3333, 0.0666], ["N", 0.8333, 0.6667, 0.0666], ["N", 0.8333, 0.1667, 0.0666], ["Ga", 0.0, 0.5, 0.1068], ["Ga", 0.1667, 0.8333, 0.1068], ["Ga", 0.0, 0.0, 0.1068], ["Ga", 0.1667, 0.3333, 0.1068], ["Ga", 0.3333, 0.6667, 0.1068], ["Ga", 0.3333, 0.1667, 0.1068], ["Ga", 0.5, 0.5, 0.1068], ["Ga", 0.6667, 0.8333, 0.1068], ["Ga", 0.5, 0.0, 0.1068], ["Ga", 0.6667, 0.3333, 0.1068], ["Ga", 0.8333, 0.6667, 0.1068], ["Ga", 0.8333, 0.1667, 0.1068], ["N", 0.1667, 0.6667, 0.12], ["N", 0.3333, 1.0, 0.12], ["N", 0.1667, 0.1667, 0.12], ["N", 0.3333, 0.5, 0.12], ["N", 0.5, 0.8333, 0.12], ["N", 0.5, 0.3333, 0.12], ["N", 0.6667, 0.6667, 0.12], ["N", 0.8333, 1.0, 0.12], ["N", 0.6667, 0.1667, 0.12], ["N", 0.8333, 0.5, 0.12], ["N", 0.0, 0.8333, 0.12], ["N", 1.0, 0.3333, 0.12], ["Ga", 0.1667, 0.6667, 0.1602], ["Ga", 0.3333, 1.0, 0.1602], ["Ga", 0.1667, 0.1667, 0.1602], ["Ga", 0.3333, 0.5, 0.1602], ["Ga", 0.5, 0.8333, 0.1602], ["Ga", 0.5, 0.3333, 0.1602], ["Ga", 0.6667, 0.6667, 0.1602], ["Ga", 0.8333, 1.0, 0.1602], ["Ga", 0.6667, 0.1667, 0.1602], ["Ga", 0.8333, 0.5, 0.1602], ["Ga", 0.0, 0.8333, 0.1602], ["Ga", 1.0, 0.3333, 0.1602], ["N", 0.0, 0.5, 0.1734], ["N", 0.1667, 0.8333, 0.1734], ["N", 0.0, 0.0, 0.1734], ["N", 0.1667, 0.3333, 0.1734], ["N", 0.3333, 0.6667, 0.1734], ["N", 0.3333, 0.1667, 0.1734], ["N", 0.5, 0.5, 0.1734], ["N", 0.6667, 0.8333, 0.1734], ["N", 0.5, 0.0, 0.1734], ["N", 0.6667, 0.3333, 0.1734], ["N", 0.8333, 0.6667, 0.1734], ["N", 0.8333, 0.1667, 0.1734], ["Ga", 0.0, 0.5, 0.2136], ["Ga", 0.1667, 0.8333, 0.2136], ["Ga", 0.0, 0.0, 0.2136], ["Ga", 0.1667, 0.3333, 0.2136], ["Ga", 0.3333, 0.6667, 0.2136], ["Ga", 0.3333, 0.1667, 0.2136], ["Ga", 0.5, 0.5, 0.2136], ["Ga", 0.6667, 0.8333, 0.2136], ["Ga", 0.5, 0.0, 0.2136], ["Ga", 0.6667, 0.3333, 0.2136], ["Ga", 0.8333, 0.6667, 0.2136], ["Ga", 0.8333, 0.1667, 0.2136], ["N", 0.1667, 0.6667, 0.2268], ["N", 0.3333, 1.0, 0.2268], ["N", 0.1667, 0.1667, 0.2268], ["N", 0.3333, 0.5, 0.2268], ["N", 0.5, 0.8333, 0.2268], ["N", 0.5, 0.3333, 0.2268], ["N", 0.6667, 0.6667, 0.2268], ["N", 0.8333, 1.0, 0.2268], ["N", 0.6667, 0.1667, 0.2268], ["N", 0.8333, 0.5, 0.2268], ["N", 0.0, 0.8333, 0.2268], ["N", 1.0, 0.3333, 0.2268], ["H", 0.3333, 1.0, 0.2478], ["H", 0.1667, 0.1667, 0.2478], ["H", 0.3333, 0.5, 0.2478], ["H", 0.5, 0.8333, 0.2478], ["H", 0.6667, 0.6667, 0.2478], ["H", 0.6667, 0.1667, 0.2478], ["H", 0.8333, 0.5, 0.2478], ["H", 0.0, 0.8333, 0.2478], ["H", 1.0, 0.3333, 0.2478], ["O", 0.0005, 0.4247, 0.8745], ["O", 0.2292, 0.897, 0.8064], ["B", 0.8074, 0.4253, 0.702], ["O", 0.1764, 0.6809, 0.6629], ["O", 0.6963, 0.5298, 0.6535], ["O", 0.0133, 0.5085, 0.6128], ["Al", 0.8545, 0.1101, 0.7525], ["Al", 0.6003, 0.4151, 0.8072], ["B", 0.2601, 0.4369, 0.7138], ["O", 0.3277, 0.6816, 0.9642], ["O", 0.034, 0.9719, 0.8083], ["O", 0.1698, 0.0567, 0.7199], ["O", 0.7299, 0.4647, 0.7172], ["Al", 0.122, 0.3979, 0.8473], ["B", 0.4051, 0.6614, 0.8979], ["O", 0.179, 0.8346, 0.9639], ["O", 0.8575, 0.2568, 0.6143], ["Al", 0.3312, 0.9925, 0.9482], ["O", 0.5268, 0.4568, 0.9626], ["Al", 0.3009, 0.0241, 0.7305], ["O", 0.4712, 0.9145, 0.7745], ["O", 0.6443, 0.8752, 0.9628], ["Al", 0.301, 0.8582, 0.6712], ["O", 0.9415, 0.5181, 0.6959], ["O", 0.4328, 0.0544, 0.8457], ["Al", 0.5465, 0.982, 0.8374], ["O", 0.2267, 0.1369, 0.773], ["O", 0.1932, 0.5889, 0.8468], ["B", 0.0844, 0.5667, 0.7846], ["O", 0.0186, 0.431, 0.7761], ["B", 0.4137, 0.4692, 0.83], ["O", 0.4076, 0.5066, 0.7089], ["O", 0.4681, 0.5637, 0.6594], ["O", 0.0238, 0.3306, 0.8183], ["B", 0.486, 0.5588, 0.6869], ["O", 0.4162, 0.6864, 0.8698], ["Al", 0.1676, 0.6586, 0.6267], ["O", 0.9385, 0.7583, 0.7756], ["Al", 0.0736, 0.506, 0.6802], ["O", 0.9414, 0.9785, 0.9635], ["B", 0.3964, 0.4734, 0.6377], ["O", 0.3242, 0.8256, 0.9263], ["Al", 0.8176, 0.0117, 0.9494], ["O", 0.676, 0.387, 0.6156], ["Al", 0.7208, 0.6101, 0.7206], ["O", 0.1032, 0.2392, 0.6086], ["B", 0.7284, 0.1865, 0.7113], ["O", 0.7098, 0.6578, 0.7544], ["O", 0.9102, 0.6152, 0.8706], ["B", 0.0602, 0.0163, 0.8334], ["Al", 0.1324, 0.9436, 0.7833], ["O", 0.8145, 0.6411, 0.6132], ["O", 0.3131, 0.664, 0.6136], ["O", 0.5161, 0.7727, 0.913], ["O", 0.023, 0.3458, 0.9205], ["O", 0.9551, 0.9433, 0.6772], ["B", 0.3309, 0.6967, 0.8503], ["O", 0.4594, 0.3225, 0.7853], ["B", 0.3818, 0.2169, 0.7682], ["Al", 0.2636, 0.9029, 0.841], ["Al", 0.1282, 0.1777, 0.7482], ["O", 0.409, 0.2338, 0.8659], ["Al", 0.2028, 0.8416, 0.904], ["O", 0.7673, 0.5391, 0.7981], ["O", 0.792, 0.0062, 0.9149], ["O", 0.5165, 0.3006, 0.9243], ["Al", 0.9138, 0.6561, 0.9048], ["O", 0.4284, 0.1725, 0.7473], ["B", 0.0649, 0.9519, 0.8816], ["B", 0.0803, 0.164, 0.8706], ["B", 0.2192, 0.9494, 0.6252], ["O", 0.0096, 0.6177, 0.7994], ["Al", 0.3846, 0.2073, 0.9005], ["Al", 0.9938, 0.9546, 0.7117], ["B", 0.9912, 0.014, 0.6535], ["O", 0.4652, 0.4831, 0.6145], ["O", 0.6313, 0.9885, 0.8668], ["O", 0.8983, 0.7802, 0.7264], ["Al", 0.1719, 0.6763, 0.9474], ["O", 0.2639, 0.9658, 0.6509], ["O", 0.7059, 0.979, 0.766], ["B", 0.8483, 0.7414, 0.7539], ["O", 0.2198, 0.6523, 0.7796], ["Al", 0.2976, 0.8317, 0.779], ["B", 0.4791, 0.2009, 0.847], ["B", 0.6865, 0.6401, 0.6626], ["B", 0.0176, 0.3236, 0.7905], ["O", 0.1335, 0.2998, 0.8772], ["Al", 0.6584, 0.439, 0.9405], ["O", 0.3041, 0.029, 0.9126], ["O", 0.0954, 0.1483, 0.6532], ["O", 0.1654, 0.8135, 0.6131], ["O", 0.1869, 0.484, 0.7003], ["B", 0.7756, 0.8473, 0.6301], ["O", 0.2896, 0.2818, 0.915], ["O", 0.2149, 0.336, 0.7327], ["O", 0.0367, 0.8502, 0.9001], ["O", 0.9559, 0.0473, 0.7365], ["O", 0.0754, 0.6613, 0.9162], ["O", 0.0463, 0.1231, 0.844], ["B", 0.8972, 0.6292, 0.792], ["O", 0.0055, 0.2125, 0.7746], ["O", 0.5421, 0.5181, 0.8264], ["Al", 0.653, 0.9189, 0.8948], ["O", 0.0608, 0.0665, 0.89], ["O", 0.8363, 0.3718, 0.9128], ["B", 0.729, 0.5174, 0.6261], ["O", 0.6792, 0.8409, 0.6129], ["O", 0.7365, 0.7681, 0.6531], ["O", 0.4775, 0.9025, 0.6724], ["O", 0.4787, 0.987, 0.9628], ["O", 0.2309, 0.3448, 0.9598], ["O", 0.8277, 0.2143, 0.73], ["O", 0.9195, 0.9523, 0.6279], ["O", 0.3822, 0.8141, 0.8345], ["O", 0.3337, 0.1442, 0.9642], ["B", 0.6064, 0.9741, 0.7826], ["O", 0.358, 0.9499, 0.7046], ["B", 0.9535, 0.3742, 0.6274], ["Al", 0.3689, 0.3092, 0.9481], ["O", 0.7399, 0.2864, 0.6934], ["O", 0.5823, 0.2878, 0.8309], ["Al", 0.0573, 0.6055, 0.8658], ["O", 0.734, 0.3629, 0.963], ["O", 0.1098, 0.9513, 0.8538], ["O", 0.6349, 0.6271, 0.6913], ["O", 0.3052, 0.5479, 0.9101], ["O", 0.6432, 0.0289, 0.8087], ["O", 0.2131, 0.8938, 0.7562], ["Al", 0.1914, 0.3663, 0.9148], ["Al", 0.8837, 0.3487, 0.9469], ["O", 0.0068, 0.3875, 0.6525], ["O", 0.2656, 0.3725, 0.6444], ["O", 0.2188, 0.0501, 0.6083], ["O", 0.2029, 0.7906, 0.8699], ["Al", 0.4702, 0.8286, 0.9469], ["O", 0.8456, 0.1815, 0.9626], ["O", 0.0275, 0.5113, 0.963], ["B", 0.4965, 0.9757, 0.6957], ["B", 0.1545, 0.2535, 0.6346], ["B", 0.9496, 0.3776, 0.9007], ["O", 0.7822, 0.5988, 0.9283], ["O", 0.2875, 0.424, 0.8344], ["O", 0.611, 0.0537, 0.7103]]}, "structure_after_r2scan": {"lattice_angstrom": [[9.567, 5.524, 0.0], [-9.567, 5.524, 0.0], [0.0, 0.0, 48.627]], "sites_fractional": [["Ga", 0.9981, 0.4993, 0.5743], ["Ga", 0.1625, 0.8314, 0.5752], ["Ga", 0.0051, 0.0174, 0.5789], ["Ga", 0.1645, 0.3248, 0.5764], ["Ga", 0.3294, 0.6628, 0.578], ["Ga", 0.3265, 0.1537, 0.5777], ["Ga", 0.4951, 0.4978, 0.5789], ["Ga", 0.6701, 0.8334, 0.5768], ["Ga", 0.5034, 0.9981, 0.5704], ["Ga", 0.669, 0.3402, 0.5791], ["Ga", 0.8311, 0.6652, 0.577], ["Ga", 0.8412, 0.1787, 0.5797], ["N", 0.1647, 0.6672, 0.5626], ["N", 0.3348, 0.9943, 0.5628], ["N", 0.1737, 0.1657, 0.5618], ["N", 0.3297, 0.4968, 0.5643], ["N", 0.5002, 0.8293, 0.5639], ["N", 0.4941, 0.3274, 0.5659], ["N", 0.6627, 0.6629, 0.5638], ["N", 0.8346, 0.0078, 0.5649], ["N", 0.6677, 0.1705, 0.5652], ["N", 0.8328, 0.5003, 0.5626], ["N", 0.9972, 0.8406, 0.5656], ["N", 0.0044, 0.3364, 0.5628], ["Ga", 0.1667, 0.6664, 0.5233], ["Ga", 0.3325, 0.0, 0.5227], ["Ga", 0.1676, 0.1666, 0.523], ["Ga", 0.3327, 0.4989, 0.5243], ["Ga", 0.4998, 0.8307, 0.5233], ["Ga", 0.4988, 0.3327, 0.5251], ["Ga", 0.6656, 0.6653, 0.5241], ["Ga", 0.8343, 0.0019, 0.5246], ["Ga", 0.6693, 0.1698, 0.5239], ["Ga", 0.8331, 0.5002, 0.5233], ["Ga", 0.9985, 0.8348, 0.5245], ["Ga", 0.001, 0.3336, 0.5234], ["N", 0.0, 0.5, 0.5104], ["N", 0.1667, 0.8333, 0.5104], ["N", 0.0, 0.0, 0.5104], ["N", 0.1667, 0.3333, 0.5104], ["N", 0.3333, 0.6667, 0.5104], ["N", 0.3333, 0.1667, 0.5104], ["N", 0.5, 0.5, 0.5104], ["N", 0.6667, 0.8333, 0.5104], ["N", 0.5, 0.0, 0.5104], ["N", 0.6667, 0.3333, 0.5104], ["N", 0.8333, 0.6667, 0.5104], ["N", 0.8333, 0.1667, 0.5104], ["Ga", 0.0, 0.5, 0.4702], ["Ga", 0.1667, 0.8333, 0.4702], ["Ga", 0.0, 0.0, 0.4702], ["Ga", 0.1667, 0.3333, 0.4702], ["Ga", 0.3333, 0.6667, 0.4702], ["Ga", 0.3333, 0.1667, 0.4702], ["Ga", 0.5, 0.5, 0.4702], ["Ga", 0.6667, 0.8333, 0.4702], ["Ga", 0.5, 0.0, 0.4702], ["Ga", 0.6667, 0.3333, 0.4702], ["Ga", 0.8333, 0.6667, 0.4702], ["Ga", 0.8333, 0.1667, 0.4702], ["N", 0.1667, 0.6667, 0.457], ["N", 0.3333, 1.0, 0.457], ["N", 0.1667, 0.1667, 0.457], ["N", 0.3333, 0.5, 0.457], ["N", 0.5, 0.8333, 0.457], ["N", 0.5, 0.3333, 0.457], ["N", 0.6667, 0.6667, 0.457], ["N", 0.8333, 1.0, 0.457], ["N", 0.6667, 0.1667, 0.457], ["N", 0.8333, 0.5, 0.457], ["N", 0.0, 0.8333, 0.457], ["N", 1.0, 0.3333, 0.457], ["Ga", 0.1667, 0.6667, 0.4168], ["Ga", 0.3333, 1.0, 0.4168], ["Ga", 0.1667, 0.1667, 0.4168], ["Ga", 0.3333, 0.5, 0.4168], ["Ga", 0.5, 0.8333, 0.4168], ["Ga", 0.5, 0.3333, 0.4168], ["Ga", 0.6667, 0.6667, 0.4168], ["Ga", 0.8333, 1.0, 0.4168], ["Ga", 0.6667, 0.1667, 0.4168], ["Ga", 0.8333, 0.5, 0.4168], ["Ga", 0.0, 0.8333, 0.4168], ["Ga", 1.0, 0.3333, 0.4168], ["N", 0.0, 0.5, 0.4036], ["N", 0.1667, 0.8333, 0.4036], ["N", 0.0, 0.0, 0.4036], ["N", 0.1667, 0.3333, 0.4036], ["N", 0.3333, 0.6667, 0.4036], ["N", 0.3333, 0.1667, 0.4036], ["N", 0.5, 0.5, 0.4036], ["N", 0.6667, 0.8333, 0.4036], ["N", 0.5, 0.0, 0.4036], ["N", 0.6667, 0.3333, 0.4036], ["N", 0.8333, 0.6667, 0.4036], ["N", 0.8333, 0.1667, 0.4036], ["Ga", 0.0, 0.5, 0.3634], ["Ga", 0.1667, 0.8333, 0.3634], ["Ga", 0.0, 0.0, 0.3634], ["Ga", 0.1667, 0.3333, 0.3634], ["Ga", 0.3333, 0.6667, 0.3634], ["Ga", 0.3333, 0.1667, 0.3634], ["Ga", 0.5, 0.5, 0.3634], ["Ga", 0.6667, 0.8333, 0.3634], ["Ga", 0.5, 0.0, 0.3634], ["Ga", 0.6667, 0.3333, 0.3634], ["Ga", 0.8333, 0.6667, 0.3634], ["Ga", 0.8333, 0.1667, 0.3634], ["N", 0.1667, 0.6667, 0.3502], ["N", 0.3333, 1.0, 0.3502], ["N", 0.1667, 0.1667, 0.3502], ["N", 0.3333, 0.5, 0.3502], ["N", 0.5, 0.8333, 0.3502], ["N", 0.5, 0.3333, 0.3502], ["N", 0.6667, 0.6667, 0.3502], ["N", 0.8333, 1.0, 0.3502], ["N", 0.6667, 0.1667, 0.3502], ["N", 0.8333, 0.5, 0.3502], ["N", 0.0, 0.8333, 0.3502], ["N", 1.0, 0.3333, 0.3502], ["H", 0.3333, 1.0, 0.3292], ["H", 0.1667, 0.1667, 0.3292], ["H", 0.3333, 0.5, 0.3292], ["H", 0.5, 0.8333, 0.3292], ["H", 0.6667, 0.6667, 0.3292], ["H", 0.6667, 0.1667, 0.3292], ["H", 0.8333, 0.5, 0.3292], ["H", 0.0, 0.8333, 0.3292], ["H", 1.0, 0.3333, 0.3292], ["Ga", 0.0064, 0.5036, 0.0009], ["Ga", 0.1682, 0.8351, 0.0017], ["Ga", 0.9951, 0.0025, 0.998], ["Ga", 0.1759, 0.3344, 0.9975], ["Ga", 0.3339, 0.6658, 0.0014], ["Ga", 0.3318, 0.1628, 0.0019], ["Ga", 0.5021, 0.4962, 0.9986], ["Ga", 0.6647, 0.8399, 0.9992], ["Ga", 0.5014, 0.0012, 0.0005], ["Ga", 0.6712, 0.3346, 0.9992], ["Ga", 0.8357, 0.67, 0.0054], ["Ga", 0.8366, 0.1703, 0.0009], ["N", 0.1681, 0.6684, 0.0143], ["N", 0.335, 0.9991, 0.0145], ["N", 0.1642, 0.1636, 0.0131], ["N", 0.3402, 0.5021, 0.0131], ["N", 0.499, 0.8341, 0.014], ["N", 0.5035, 0.3316, 0.0134], ["N", 0.6669, 0.67, 0.0114], ["N", 0.8299, 0.0016, 0.014], ["N", 0.6683, 0.1687, 0.0131], ["N", 0.8372, 0.5033, 0.0136], ["N", 0.0012, 0.8376, 0.013], ["N", 0.0076, 0.3362, 0.0125], ["Ga", 0.1671, 0.6668, 0.0539], ["Ga", 0.3342, 0.0003, 0.054], ["Ga", 0.1656, 0.1665, 0.0529], ["Ga", 0.3338, 0.4996, 0.053], ["Ga", 0.4998, 0.8337, 0.0535], ["Ga", 0.5006, 0.333, 0.0532], ["Ga", 0.6646, 0.6671, 0.0532], ["Ga", 0.8329, 0.0002, 0.0534], ["Ga", 0.6666, 0.1666, 0.0532], ["Ga", 0.8337, 0.4991, 0.054], ["Ga", 0.0015, 0.836, 0.0537], ["Ga", 0.002, 0.3333, 0.0529], ["N", 0.0, 0.5, 0.0666], ["N", 0.1667, 0.8333, 0.0666], ["N", 0.0, 0.0, 0.0666], ["N", 0.1667, 0.3333, 0.0666], ["N", 0.3333, 0.6667, 0.0666], ["N", 0.3333, 0.1667, 0.0666], ["N", 0.5, 0.5, 0.0666], ["N", 0.6667, 0.8333, 0.0666], ["N", 0.5, 0.0, 0.0666], ["N", 0.6667, 0.3333, 0.0666], ["N", 0.8333, 0.6667, 0.0666], ["N", 0.8333, 0.1667, 0.0666], ["Ga", 0.0, 0.5, 0.1068], ["Ga", 0.1667, 0.8333, 0.1068], ["Ga", 0.0, 0.0, 0.1068], ["Ga", 0.1667, 0.3333, 0.1068], ["Ga", 0.3333, 0.6667, 0.1068], ["Ga", 0.3333, 0.1667, 0.1068], ["Ga", 0.5, 0.5, 0.1068], ["Ga", 0.6667, 0.8333, 0.1068], ["Ga", 0.5, 0.0, 0.1068], ["Ga", 0.6667, 0.3333, 0.1068], ["Ga", 0.8333, 0.6667, 0.1068], ["Ga", 0.8333, 0.1667, 0.1068], ["N", 0.1667, 0.6667, 0.12], ["N", 0.3333, 1.0, 0.12], ["N", 0.1667, 0.1667, 0.12], ["N", 0.3333, 0.5, 0.12], ["N", 0.5, 0.8333, 0.12], ["N", 0.5, 0.3333, 0.12], ["N", 0.6667, 0.6667, 0.12], ["N", 0.8333, 1.0, 0.12], ["N", 0.6667, 0.1667, 0.12], ["N", 0.8333, 0.5, 0.12], ["N", 0.0, 0.8333, 0.12], ["N", 1.0, 0.3333, 0.12], ["Ga", 0.1667, 0.6667, 0.1602], ["Ga", 0.3333, 1.0, 0.1602], ["Ga", 0.1667, 0.1667, 0.1602], ["Ga", 0.3333, 0.5, 0.1602], ["Ga", 0.5, 0.8333, 0.1602], ["Ga", 0.5, 0.3333, 0.1602], ["Ga", 0.6667, 0.6667, 0.1602], ["Ga", 0.8333, 1.0, 0.1602], ["Ga", 0.6667, 0.1667, 0.1602], ["Ga", 0.8333, 0.5, 0.1602], ["Ga", 0.0, 0.8333, 0.1602], ["Ga", 1.0, 0.3333, 0.1602], ["N", 0.0, 0.5, 0.1734], ["N", 0.1667, 0.8333, 0.1734], ["N", 0.0, 0.0, 0.1734], ["N", 0.1667, 0.3333, 0.1734], ["N", 0.3333, 0.6667, 0.1734], ["N", 0.3333, 0.1667, 0.1734], ["N", 0.5, 0.5, 0.1734], ["N", 0.6667, 0.8333, 0.1734], ["N", 0.5, 0.0, 0.1734], ["N", 0.6667, 0.3333, 0.1734], ["N", 0.8333, 0.6667, 0.1734], ["N", 0.8333, 0.1667, 0.1734], ["Ga", 0.0, 0.5, 0.2136], ["Ga", 0.1667, 0.8333, 0.2136], ["Ga", 0.0, 0.0, 0.2136], ["Ga", 0.1667, 0.3333, 0.2136], ["Ga", 0.3333, 0.6667, 0.2136], ["Ga", 0.3333, 0.1667, 0.2136], ["Ga", 0.5, 0.5, 0.2136], ["Ga", 0.6667, 0.8333, 0.2136], ["Ga", 0.5, 0.0, 0.2136], ["Ga", 0.6667, 0.3333, 0.2136], ["Ga", 0.8333, 0.6667, 0.2136], ["Ga", 0.8333, 0.1667, 0.2136], ["N", 0.1667, 0.6667, 0.2268], ["N", 0.3333, 1.0, 0.2268], ["N", 0.1667, 0.1667, 0.2268], ["N", 0.3333, 0.5, 0.2268], ["N", 0.5, 0.8333, 0.2268], ["N", 0.5, 0.3333, 0.2268], ["N", 0.6667, 0.6667, 0.2268], ["N", 0.8333, 1.0, 0.2268], ["N", 0.6667, 0.1667, 0.2268], ["N", 0.8333, 0.5, 0.2268], ["N", 0.0, 0.8333, 0.2268], ["N", 1.0, 0.3333, 0.2268], ["H", 0.3333, 1.0, 0.2478], ["H", 0.1667, 0.1667, 0.2478], ["H", 0.3333, 0.5, 0.2478], ["H", 0.5, 0.8333, 0.2478], ["H", 0.6667, 0.6667, 0.2478], ["H", 0.6667, 0.1667, 0.2478], ["H", 0.8333, 0.5, 0.2478], ["H", 0.0, 0.8333, 0.2478], ["H", 1.0, 0.3333, 0.2478], ["O", 0.0024, 0.4284, 0.8754], ["O", 0.2211, 0.8924, 0.8064], ["B", 0.7746, 0.4087, 0.7027], ["O", 0.1593, 0.662, 0.664], ["O", 0.6844, 0.5234, 0.6531], ["O", 0.0059, 0.5063, 0.6132], ["Al", 0.8281, 0.0879, 0.7538], ["Al", 0.5725, 0.3941, 0.8012], ["B", 0.2307, 0.4186, 0.7173], ["O", 0.3254, 0.682, 0.9638], ["O", 0.0086, 0.942, 0.8082], ["O", 0.1256, 0.9655, 0.7116], ["O", 0.702, 0.4627, 0.7151], ["Al", 0.1155, 0.4027, 0.8458], ["B", 0.4028, 0.6615, 0.8962], ["O", 0.1772, 0.8352, 0.9639], ["O", 0.8452, 0.258, 0.6131], ["Al", 0.3294, 0.9928, 0.9481], ["O", 0.5242, 0.4578, 0.9624], ["Al", 0.2623, 0.9737, 0.7289], ["O", 0.4477, 0.8746, 0.7728], ["O", 0.6411, 0.874, 0.9622], ["Al", 0.2909, 0.8351, 0.673], ["O", 0.9091, 0.4916, 0.695], ["O", 0.4276, 0.0537, 0.8458], ["Al", 0.5418, 0.9841, 0.8357], ["O", 0.1928, 0.1059, 0.7715], ["O", 0.1883, 0.5916, 0.8467], ["B", 0.0543, 0.5581, 0.7861], ["O", 0.9766, 0.4195, 0.7793], ["B", 0.3959, 0.4687, 0.822], ["O", 0.3751, 0.4861, 0.7098], ["O", 0.3729, 0.4861, 0.6602], ["O", 0.9925, 0.322, 0.8211], ["B", 0.4343, 0.5193, 0.6851], ["O", 0.4147, 0.6842, 0.8681], ["Al", 0.1593, 0.6535, 0.6277], ["O", 0.8852, 0.7429, 0.7721], ["Al", 0.0488, 0.4866, 0.6812], ["O", 0.9391, 0.9824, 0.963], ["B", 0.3734, 0.4547, 0.633], ["O", 0.3208, 0.827, 0.9261], ["Al", 0.814, 0.0131, 0.9487], ["O", 0.6709, 0.3886, 0.6148], ["Al", 0.6635, 0.5895, 0.7191], ["O", 0.045, 0.1774, 0.6042], ["B", 0.7027, 0.166, 0.714], ["O", 0.6496, 0.6274, 0.7535], ["O", 0.9081, 0.6154, 0.8709], ["B", 0.0545, 0.0037, 0.8317], ["Al", 0.1037, 0.9125, 0.7826], ["O", 0.8139, 0.6427, 0.6139], ["O", 0.3028, 0.6556, 0.6142], ["O", 0.5119, 0.7743, 0.9114], ["O", 0.0232, 0.3421, 0.9199], ["O", 0.9202, 0.9789, 0.6806], ["B", 0.3279, 0.6969, 0.8493], ["O", 0.4271, 0.2919, 0.7812], ["B", 0.3465, 0.182, 0.7652], ["Al", 0.2598, 0.9006, 0.8407], ["Al", 0.0978, 0.1833, 0.7571], ["O", 0.3952, 0.2294, 0.8655], ["Al", 0.1988, 0.8447, 0.9041], ["O", 0.7412, 0.5043, 0.7908], ["O", 0.784, 0.0085, 0.9143], ["O", 0.5105, 0.3043, 0.9235], ["Al", 0.9097, 0.659, 0.9048], ["O", 0.3852, 0.1297, 0.7446], ["B", 0.0577, 0.95, 0.8801], ["B", 0.0865, 0.1661, 0.8665], ["B", 0.2308, 0.9493, 0.6264], ["O", 0.9896, 0.6345, 0.7936], ["Al", 0.3771, 0.2071, 0.9003], ["Al", 0.9627, 0.9422, 0.7124], ["B", 0.9719, 0.0232, 0.6558], ["O", 0.4843, 0.5146, 0.6163], ["O", 0.6317, 0.9842, 0.864], ["O", 0.8265, 0.7705, 0.7247], ["Al", 0.1692, 0.6773, 0.9473], ["O", 0.2735, 0.9532, 0.6521], ["O", 0.6865, 0.9437, 0.7663], ["B", 0.786, 0.7237, 0.7521], ["O", 0.1939, 0.6278, 0.7855], ["Al", 0.2772, 0.8075, 0.7804], ["B", 0.4652, 0.1986, 0.8461], ["B", 0.6658, 0.627, 0.6623], ["B", 0.9804, 0.3153, 0.7936], ["O", 0.137, 0.302, 0.8737], ["Al", 0.6528, 0.4396, 0.9403], ["O", 0.3001, 0.0302, 0.9128], ["O", 0.0943, 0.1509, 0.6516], ["O", 0.1655, 0.8126, 0.6135], ["O", 0.1476, 0.4528, 0.7036], ["B", 0.7634, 0.8441, 0.6324], ["O", 0.2789, 0.2783, 0.9152], ["O", 0.1977, 0.3295, 0.7386], ["O", 0.0317, 0.8539, 0.8998], ["O", 0.9531, 0.0465, 0.7395], ["O", 0.0715, 0.6645, 0.9163], ["O", 0.0655, 0.1278, 0.8397], ["B", 0.8617, 0.6168, 0.7861], ["O", 0.9709, 0.2022, 0.7783], ["O", 0.5222, 0.5121, 0.8169], ["Al", 0.6495, 0.9217, 0.8934], ["O", 0.0528, 0.0671, 0.8865], ["O", 0.8346, 0.3693, 0.9129], ["B", 0.7246, 0.5175, 0.626], ["O", 0.6734, 0.839, 0.6134], ["O", 0.7145, 0.7571, 0.6545], ["O", 0.4642, 0.8667, 0.6736], ["O", 0.477, 0.9869, 0.9624], ["O", 0.2346, 0.3428, 0.9627], ["O", 0.7997, 0.198, 0.7337], ["O", 0.9041, 0.947, 0.6319], ["O", 0.3777, 0.8145, 0.8339], ["O", 0.3339, 0.1446, 0.964], ["B", 0.583, 0.9463, 0.781], ["O", 0.348, 0.9126, 0.7067], ["B", 0.9415, 0.3704, 0.6273], ["Al", 0.3635, 0.3094, 0.9482], ["O", 0.7009, 0.2647, 0.6977], ["O", 0.5596, 0.2848, 0.8285], ["Al", 0.0572, 0.6084, 0.8675], ["O", 0.7295, 0.3637, 0.9627], ["O", 0.1018, 0.9422, 0.8529], ["O", 0.5826, 0.5948, 0.6872], ["O", 0.3025, 0.5476, 0.9083], ["O", 0.6197, 0.0254, 0.8048], ["O", 0.1831, 0.8558, 0.757], ["Al", 0.1875, 0.366, 0.9099], ["Al", 0.8795, 0.3485, 0.9471], ["O", 0.9933, 0.3757, 0.6522], ["O", 0.2464, 0.3483, 0.622], ["O", 0.2429, 0.0581, 0.6106], ["O", 0.2023, 0.7926, 0.8704], ["Al", 0.4678, 0.8286, 0.9461], ["O", 0.8412, 0.1818, 0.9624], ["O", 0.0241, 0.5116, 0.9628], ["B", 0.4854, 0.9409, 0.697], ["B", 0.1264, 0.2211, 0.6278], ["B", 0.9485, 0.3764, 0.901], ["O", 0.7759, 0.5991, 0.9278], ["O", 0.272, 0.4279, 0.8283], ["O", 0.6035, 0.0262, 0.7102]]}, "definitions": "The barrier for holes is the channel's valence edge less the insulator's, and that for electrons is the insulator's conduction edge less the channel's. By our own rule, the glass's valence edge passes over one filled level for every 20 anions, which in oxides usually puts it 0.2 to 0.7 eV under the highest, and with nitrogen can put it further. Its conduction edge passes over up to as many empty levels that are spread over fewer than ten atoms.", "run_times": ["r²SCAN and HSE06 on the channel's crystal (4 atoms): 11 s on 16 vCPUs (Intel Xeon).", "melt, quench and vibrations of the glass with PET-MAD, 6 runs (130 atoms): 977 to 2,703 s each on 4 vCPUs (AMD EPYC, Intel Xeon).", "r²SCAN relaxation of the glass in the DFT code, 6 runs (130 atoms): 220 to 573 s each on 16 vCPUs (AMD EPYC, Intel Xeon).", "levels of the glass in the DFT code, once with HSE06 and twice with dielectric-dependent PBE0, 6 runs (130 atoms): 246 to 554 s each on 16 vCPUs (AMD EPYC, Intel Xeon).", "melt and quench of the insulator on the channel with PET-MAD, 10 runs (312 atoms): 1,243 to 1,884 s each on 16 vCPUs (AMD EPYC).", "r²SCAN relaxation of the stack in the DFT code, 10 runs (402 atoms): 347 to 809 s each on 16 vCPUs (AMD EPYC, Intel Xeon)."]}